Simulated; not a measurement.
{"material": "amorphous Al₀.₅Si₀.₅N₁.₁₇ on 4H-SiC", "family": "amorphous insulators on GaN and silicon carbide", "design": {"channel": "4H-SiC", "host": "Al", "guest": "Si", "share": 0.5, "nitrogen": 1}, "what": "one periodic stack of partly crystallised Al₀.₅Si₀.₅N₁.₁₇ and 4H-SiC(0001), with two interfaces", "formula": "Al30C120H24N78Si150", "method": "Quenched from the melt with the learned potential PET-MAD, and partly relaxed in r²SCAN with the channel's inner planes held. The barriers use this stack's line-up, HSE06 edges for the channel, and dielectric-dependent PBE0 edges for the vibrating glass. The channel is two mirrored halves, whose backs are capped with hydrogen and face each other across a gap.", "check_against_measurements": {"summary": "Barriers for holes were compared with 18 photoemission values from three groups, mostly of simple oxides on GaN. A change of insulator within one group's values was 0.63 eV off, against 1.03 eV for predicting no change, but among the metal oxides alone it was hardly better than predicting no change. Barriers for electrons failed the same check (1.6 eV off, no better than no change), and oxynitrides, the interface's own dipole and the other properties are unchecked.", "properties": {"barrier for holes": {"bar": "missed, with an error in a change of 0.63 eV, where 0.5 was allowed and predicting no change gives 1.03", "least_change_taken_as_resolved": "0.65 eV"}}, "failed": {"barrier for electrons": "an error in a change of 1.63 eV, against a bar of 0.50 and 1.60 for predicting no change"}}, "known_limit": "Against 12 measured cases on GaN and SiC, ten of this method's conduction edges were within about 0.8 eV, as often high as low. MgO's was about 3 eV too low, and that of an oxide of Al and Ti 1.5 eV too high. So a change in the barrier for electrons between insulators was no better than predicting none.", "caveats": ["By our own rule, a cell is partly crystallised if its cations' strongest Bragg peak is over half a perfect crystal's. Glassy ones have 0.15 to 0.4 of it, and some lie between.", "The hybrid's gaps of these glasses can miss those of real films by about 2 eV either way. Silica's is 9.9 eV against a measured 8.9 (Afanas'ev and Stesmans, 2000), and MgO's barriers on GaN are 2.3 eV for holes and 0.1 for electrons, against a measured 1.2 and 2.8 (Supardan and colleagues, 2019)."], "quench_ps": 13.8, "partly_crystallised": true, "strongest_bragg_peak_of_the_cations": 0.525, "barriers_ev": {"electrons": 1.545, "holes": -0.419}, "r2scan_gap_at_one_k_point_ev": 0.81, "largest_force_left_ev_angstrom": 0.05, "structure_from_learned_potential": {"lattice_angstrom": [[9.228, 5.328, 0.0], [-9.228, 5.328, 0.0], [0.0, 0.0, 45.04]], "sites_fractional": [["Si", 0.0003, 0.511, 0.6069], ["Si", 0.1681, 0.8434, 0.608], ["Si", 0.0014, 0.0115, 0.6094], ["Si", 0.1675, 0.3415, 0.6076], ["Si", 0.332, 0.674, 0.6079], ["Si", 0.3316, 0.1723, 0.6102], ["Si", 0.4929, 0.506, 0.6094], ["Si", 0.6681, 0.8399, 0.6092], ["Si", 0.5001, 0.0094, 0.6104], ["Si", 0.668, 0.3416, 0.6086], ["Si", 0.8309, 0.6713, 0.6077], ["Si", 0.8292, 0.1712, 0.6078], ["C", 0.1665, 0.6754, 0.5939], ["C", 0.3342, 0.0066, 0.5948], ["C", 0.1667, 0.1743, 0.5945], ["C", 0.3305, 0.5065, 0.5936], ["C", 0.5, 0.8408, 0.5957], ["C", 0.4995, 0.3399, 0.596], ["C", 0.6639, 0.6697, 0.5946], ["C", 0.8343, 0.0078, 0.5944], ["C", 0.6651, 0.1729, 0.5945], ["C", 0.833, 0.5064, 0.5938], ["C", 0.9991, 0.8412, 0.5954], ["C", 0.9983, 0.3401, 0.5952], ["Si", 0.1668, 0.6683, 0.5521], ["Si", 0.3338, 0.0011, 0.5529], ["Si", 0.1667, 0.1678, 0.5527], ["Si", 0.3332, 0.501, 0.5522], ["Si", 0.5, 0.8349, 0.5532], ["Si", 0.4998, 0.3344, 0.5533], ["Si", 0.6658, 0.6667, 0.5528], ["Si", 0.8336, 0.0012, 0.5526], ["Si", 0.6658, 0.1671, 0.5526], ["Si", 0.8329, 0.5008, 0.552], ["Si", 0.9998, 0.835, 0.5527], ["Si", 0.9996, 0.3342, 0.5525], ["C", 0.1667, 0.5, 0.5387], ["C", 0.3333, 0.8333, 0.5387], ["C", 0.1667, 1.0, 0.5387], ["C", 0.3333, 0.3333, 0.5387], ["C", 0.5, 0.6667, 0.5387], ["C", 0.5, 0.1667, 0.5387], ["C", 0.6667, 0.5, 0.5387], ["C", 0.8333, 0.8333, 0.5387], ["C", 0.6667, 1.0, 0.5387], ["C", 0.8333, 0.3333, 0.5387], ["C", 0.0, 0.6667, 0.5387], ["C", 0.0, 0.1667, 0.5387], ["Si", 0.1667, 0.5, 0.4966], ["Si", 0.3333, 0.8333, 0.4966], ["Si", 0.1667, 1.0, 0.4966], ["Si", 0.3333, 0.3333, 0.4966], ["Si", 0.5, 0.6667, 0.4966], ["Si", 0.5, 0.1667, 0.4966], ["Si", 0.6667, 0.5, 0.4966], ["Si", 0.8333, 0.8333, 0.4966], ["Si", 0.6667, 1.0, 0.4966], ["Si", 0.8333, 0.3333, 0.4966], ["Si", 0.0, 0.6667, 0.4966], ["Si", 0.0, 0.1667, 0.4966], ["C", 0.1667, 0.6667, 0.4826], ["C", 0.3333, 0.0, 0.4826], ["C", 0.1667, 0.1667, 0.4826], ["C", 0.3333, 0.5, 0.4826], ["C", 0.5, 0.8333, 0.4826], ["C", 0.5, 0.3333, 0.4826], ["C", 0.6667, 0.6667, 0.4826], ["C", 0.8333, 0.0, 0.4826], ["C", 0.6667, 0.1667, 0.4826], ["C", 0.8333, 0.5, 0.4826], ["C", 0.0, 0.8333, 0.4826], ["C", 0.0, 0.3333, 0.4826], ["Si", 0.1667, 0.6667, 0.4407], ["Si", 0.3333, 0.0, 0.4407], ["Si", 0.1667, 0.1667, 0.4407], ["Si", 0.3333, 0.5, 0.4407], ["Si", 0.5, 0.8333, 0.4407], ["Si", 0.5, 0.3333, 0.4407], ["Si", 0.6667, 0.6667, 0.4407], ["Si", 0.8333, 0.0, 0.4407], ["Si", 0.6667, 0.1667, 0.4407], ["Si", 0.8333, 0.5, 0.4407], ["Si", 0.0, 0.8333, 0.4407], ["Si", 0.0, 0.3333, 0.4407], ["C", 1.0, 0.5, 0.4269], ["C", 0.1667, 0.8333, 0.4269], ["C", 0.0, 0.0, 0.4269], ["C", 0.1667, 0.3333, 0.4269], ["C", 0.3333, 0.6667, 0.4269], ["C", 0.3333, 0.1667, 0.4269], ["C", 0.5, 0.5, 0.4269], ["C", 0.6667, 0.8333, 0.4269], ["C", 0.5, 1.0, 0.4269], ["C", 0.6667, 0.3333, 0.4269], ["C", 0.8333, 0.6667, 0.4269], ["C", 0.8333, 0.1667, 0.4269], ["Si", 1.0, 0.5, 0.3848], ["Si", 0.1667, 0.8333, 0.3848], ["Si", 0.0, 0.0, 0.3848], ["Si", 0.1667, 0.3333, 0.3848], ["Si", 0.3333, 0.6667, 0.3848], ["Si", 0.3333, 0.1667, 0.3848], ["Si", 0.5, 0.5, 0.3848], ["Si", 0.6667, 0.8333, 0.3848], ["Si", 0.5, 1.0, 0.3848], ["Si", 0.6667, 0.3333, 0.3848], ["Si", 0.8333, 0.6667, 0.3848], ["Si", 0.8333, 0.1667, 0.3848], ["C", 0.1667, 0.6667, 0.3708], ["C", 0.3333, 0.0, 0.3708], ["C", 0.1667, 0.1667, 0.3708], ["C", 0.3333, 0.5, 0.3708], ["C", 0.5, 0.8333, 0.3708], ["C", 0.5, 0.3333, 0.3708], ["C", 0.6667, 0.6667, 0.3708], ["C", 0.8333, 0.0, 0.3708], ["C", 0.6667, 0.1667, 0.3708], ["C", 0.8333, 0.5, 0.3708], ["C", 0.0, 0.8333, 0.3708], ["C", 0.0, 0.3333, 0.3708], ["H", 0.1667, 0.6667, 0.3471], ["H", 0.3333, 0.0, 0.3471], ["H", 0.1667, 0.1667, 0.3471], ["H", 0.3333, 0.5, 0.3471], ["H", 0.5, 0.8333, 0.3471], ["H", 0.5, 0.3333, 0.3471], ["H", 0.6667, 0.6667, 0.3471], ["H", 0.8333, 0.0, 0.3471], ["H", 0.6667, 0.1667, 0.3471], ["H", 0.8333, 0.5, 0.3471], ["H", 0.0, 0.8333, 0.3471], ["H", 0.0, 0.3333, 0.3471], ["Si", 0.9949, 0.4971, 0.001], ["Si", 0.166, 0.8354, 0.0009], ["Si", 0.9969, 0.9975, 0.0021], ["Si", 0.1642, 0.3321, 0.0015], ["Si", 0.3323, 0.6664, 0.0015], ["Si", 0.3326, 0.1671, 0.9998], ["Si", 0.4979, 0.4969, 0.9985], ["Si", 0.6644, 0.8325, 0.0004], ["Si", 0.4972, 0.9986, 0.9984], ["Si", 0.6639, 0.3343, 0.9974], ["Si", 0.8315, 0.666, 0.0003], ["Si", 0.8316, 0.162, 0.9995], ["C", 0.1635, 0.6663, 0.0139], ["C", 0.332, 0.0008, 0.0139], ["C", 0.165, 0.1651, 0.0142], ["C", 0.3318, 0.4989, 0.0144], ["C", 0.4982, 0.8331, 0.0145], ["C", 0.4988, 0.3313, 0.0134], ["C", 0.6646, 0.6647, 0.0134], ["C", 0.832, 0.9978, 0.015], ["C", 0.6655, 0.167, 0.0121], ["C", 0.8296, 0.4983, 0.0139], ["C", 0.9984, 0.8324, 0.0145], ["C", 0.9971, 0.3318, 0.0142], ["Si", 0.1662, 0.6667, 0.0562], ["Si", 0.3336, 0.0005, 0.0559], ["Si", 0.1667, 0.1665, 0.0563], ["Si", 0.3336, 0.5, 0.0561], ["Si", 0.5, 0.8336, 0.056], ["Si", 0.5002, 0.3329, 0.0555], ["Si", 0.666, 0.666, 0.0555], ["Si", 0.8329, 0.9996, 0.0564], ["Si", 0.6663, 0.167, 0.0549], ["Si", 0.832, 0.4991, 0.0559], ["Si", 0.9996, 0.8331, 0.0564], ["Si", 0.9992, 0.3331, 0.0561], ["C", 0.1667, 0.5, 0.0698], ["C", 0.3333, 0.8333, 0.0698], ["C", 0.1667, 1.0, 0.0698], ["C", 0.3333, 0.3333, 0.0698], ["C", 0.5, 0.6667, 0.0698], ["C", 0.5, 0.1667, 0.0698], ["C", 0.6667, 0.5, 0.0698], ["C", 0.8333, 0.8333, 0.0698], ["C", 0.6667, 1.0, 0.0698], ["C", 0.8333, 0.3333, 0.0698], ["C", 0.0, 0.6667, 0.0698], ["C", 0.0, 0.1667, 0.0698], ["Si", 0.1667, 0.5, 0.1118], ["Si", 0.3333, 0.8333, 0.1118], ["Si", 0.1667, 1.0, 0.1118], ["Si", 0.3333, 0.3333, 0.1118], ["Si", 0.5, 0.6667, 0.1118], ["Si", 0.5, 0.1667, 0.1118], ["Si", 0.6667, 0.5, 0.1118], ["Si", 0.8333, 0.8333, 0.1118], ["Si", 0.6667, 1.0, 0.1118], ["Si", 0.8333, 0.3333, 0.1118], ["Si", 0.0, 0.6667, 0.1118], ["Si", 0.0, 0.1667, 0.1118], ["C", 0.1667, 0.6667, 0.1258], ["C", 0.3333, 0.0, 0.1258], ["C", 0.1667, 0.1667, 0.1258], ["C", 0.3333, 0.5, 0.1258], ["C", 0.5, 0.8333, 0.1258], ["C", 0.5, 0.3333, 0.1258], ["C", 0.6667, 0.6667, 0.1258], ["C", 0.8333, 0.0, 0.1258], ["C", 0.6667, 0.1667, 0.1258], ["C", 0.8333, 0.5, 0.1258], ["C", 0.0, 0.8333, 0.1258], ["C", 0.0, 0.3333, 0.1258], ["Si", 0.1667, 0.6667, 0.1677], ["Si", 0.3333, 0.0, 0.1677], ["Si", 0.1667, 0.1667, 0.1677], ["Si", 0.3333, 0.5, 0.1677], ["Si", 0.5, 0.8333, 0.1677], ["Si", 0.5, 0.3333, 0.1677], ["Si", 0.6667, 0.6667, 0.1677], ["Si", 0.8333, 0.0, 0.1677], ["Si", 0.6667, 0.1667, 0.1677], ["Si", 0.8333, 0.5, 0.1677], ["Si", 0.0, 0.8333, 0.1677], ["Si", 0.0, 0.3333, 0.1677], ["C", 1.0, 0.5, 0.1816], ["C", 0.1667, 0.8333, 0.1816], ["C", 0.0, 0.0, 0.1816], ["C", 0.1667, 0.3333, 0.1816], ["C", 0.3333, 0.6667, 0.1816], ["C", 0.3333, 0.1667, 0.1816], ["C", 0.5, 0.5, 0.1816], ["C", 0.6667, 0.8333, 0.1816], ["C", 0.5, 1.0, 0.1816], ["C", 0.6667, 0.3333, 0.1816], ["C", 0.8333, 0.6667, 0.1816], ["C", 0.8333, 0.1667, 0.1816], ["Si", 1.0, 0.5, 0.2236], ["Si", 0.1667, 0.8333, 0.2236], ["Si", 0.0, 0.0, 0.2236], ["Si", 0.1667, 0.3333, 0.2236], ["Si", 0.3333, 0.6667, 0.2236], ["Si", 0.3333, 0.1667, 0.2236], ["Si", 0.5, 0.5, 0.2236], ["Si", 0.6667, 0.8333, 0.2236], ["Si", 0.5, 1.0, 0.2236], ["Si", 0.6667, 0.3333, 0.2236], ["Si", 0.8333, 0.6667, 0.2236], ["Si", 0.8333, 0.1667, 0.2236], ["C", 0.1667, 0.6667, 0.2376], ["C", 0.3333, 0.0, 0.2376], ["C", 0.1667, 0.1667, 0.2376], ["C", 0.3333, 0.5, 0.2376], ["C", 0.5, 0.8333, 0.2376], ["C", 0.5, 0.3333, 0.2376], ["C", 0.6667, 0.6667, 0.2376], ["C", 0.8333, 0.0, 0.2376], ["C", 0.6667, 0.1667, 0.2376], ["C", 0.8333, 0.5, 0.2376], ["C", 0.0, 0.8333, 0.2376], ["C", 0.0, 0.3333, 0.2376], ["H", 0.1667, 0.6667, 0.2614], ["H", 0.3333, 0.0, 0.2614], ["H", 0.1667, 0.1667, 0.2614], ["H", 0.3333, 0.5, 0.2614], ["H", 0.5, 0.8333, 0.2614], ["H", 0.5, 0.3333, 0.2614], ["H", 0.6667, 0.6667, 0.2614], ["H", 0.8333, 0.0, 0.2614], ["H", 0.6667, 0.1667, 0.2614], ["H", 0.8333, 0.5, 0.2614], ["H", 0.0, 0.8333, 0.2614], ["H", 0.0, 0.3333, 0.2614], ["Si", 0.6623, 0.6515, 0.8584], ["N", 0.1603, 0.3218, 0.9624], ["N", 0.0157, 0.674, 0.7516], ["Si", 0.1625, 0.1669, 0.9484], ["Si", 0.5095, 0.1985, 0.7172], ["N", 0.0053, 0.0182, 0.6491], ["N", 0.3109, 0.4645, 0.8025], ["Al", 0.86, 0.6975, 0.77], ["N", 0.6441, 0.2091, 0.8068], ["Si", 0.0085, 0.0024, 0.7861], ["N", 0.3028, 0.4922, 0.9085], ["Al", 0.9944, 0.3046, 0.866], ["Al", 0.6665, 0.0024, 0.7177], ["N", 0.1351, 0.3836, 0.7551], ["N", 0.8336, 0.0054, 0.7036], ["N", 0.8243, 0.1747, 0.6478], ["Al", 0.4401, 0.076, 0.8732], ["N", 0.8168, 0.9643, 0.9103], ["N", 0.3649, 0.168, 0.8442], ["Al", 0.5006, 0.8229, 0.8359], ["N", 0.9881, 0.831, 0.7027], ["Al", 0.6978, 0.9015, 0.7778], ["Al", 0.9966, 0.3446, 0.6603], ["Si", 0.6883, 0.2024, 0.7704], ["N", 0.6872, 0.8435, 0.646], ["N", 0.5492, 0.2091, 0.7535], ["Al", 0.1832, 0.1547, 0.8389], ["N", 0.4755, 0.5252, 0.647], ["Al", 0.5356, 0.3631, 0.766], ["Si", 0.3395, 0.4822, 0.8391], ["N", 0.7568, 0.8103, 0.7486], ["N", 0.7055, 0.5262, 0.7621], ["Si", 1.0, 0.8282, 0.9476], ["N", 0.6717, 0.3647, 0.9588], ["N", 0.0065, 0.8282, 0.9083], ["N", 0.5093, 0.0412, 0.6487], ["Al", 0.3334, 0.5014, 0.9482], ["Si", 0.2176, 0.3168, 0.7796], ["Al", 0.9957, 0.8449, 0.6623], ["Si", 0.8447, 0.3451, 0.7169], ["Al", 0.9884, 0.3192, 0.9445], ["N", 0.8579, 0.6718, 0.9617], ["N", 0.9862, 0.3431, 0.7002], ["N", 0.669, 0.8522, 0.9629], ["Si", 0.6013, 0.7132, 0.7249], ["Al", 0.3392, 0.0253, 0.6667], ["N", 0.2083, 0.2519, 0.7054], ["Al", 0.9979, 0.003, 0.8948], ["Al", 0.2231, 0.1121, 0.7313], ["N", 0.1407, 0.7867, 0.8545], ["Al", 0.1644, 0.6648, 0.9485], ["N", 0.3042, 0.6578, 0.6464], ["N", 0.3155, 0.1616, 0.6472], ["N", 0.3296, 0.6433, 0.8529], ["N", 0.3197, 0.1631, 0.9597], ["Si", 0.2742, 0.3302, 0.8949], ["Al", 0.9942, 0.8199, 0.8382], ["Si", 0.8368, 0.5116, 0.6617], ["Al", 0.0439, 0.5029, 0.768], ["N", 0.8665, 0.5368, 0.9099], ["N", 0.8509, 0.1527, 0.9619], ["N", 0.4773, 0.984, 0.9611], ["N", 0.6813, 0.6666, 0.8984], ["Si", 0.9021, 0.9169, 0.7239], ["N", 0.5141, 0.7905, 0.7956], ["Si", 0.1349, 0.6306, 0.8388], ["N", 0.4352, 0.3249, 0.8994], ["Al", 0.6968, 0.5246, 0.7201], ["N", 0.6722, 0.1928, 0.7006], ["N", 0.0016, 0.8355, 0.7971], ["Si", 0.1707, 0.6845, 0.6607], ["Si", 0.661, 0.8186, 0.8958], ["N", 0.1412, 0.1715, 0.9118], ["Al", 0.8295, 0.0037, 0.6637], ["N", 0.8304, 0.668, 0.855], ["N", 0.1399, 0.1636, 0.8005], ["Si", 0.8335, 0.506, 0.9473], ["Si", 0.9964, 0.5001, 0.8949], ["Al", 0.3369, 0.0044, 0.9434], ["N", 0.3265, 0.9469, 0.7873], ["N", 0.9809, 0.3439, 0.9062], ["N", 0.1689, 0.3515, 0.6474], ["N", 0.0416, 0.0131, 0.7484], ["N", 0.5159, 0.8102, 0.7122], ["N", 0.1087, 0.6156, 0.8025], ["Al", 0.3875, 0.6161, 0.7755], ["Si", 0.1348, 0.3597, 0.7174], ["N", 0.8559, 0.5133, 0.7008], ["Si", 0.3234, 0.5174, 0.6616], ["N", 0.6454, 0.0262, 0.7581], ["N", 0.3434, 0.0618, 0.7071], ["N", 0.3267, 0.6632, 0.9626], ["N", 0.1673, 0.8381, 0.6479], ["Al", 0.1821, 0.192, 0.665], ["N", 0.8512, 0.9781, 0.8006], ["N", 0.3157, 0.9754, 0.9035], ["Si", 0.3284, 0.6932, 0.7166], ["N", 0.0104, 0.9962, 0.8546], ["N", 0.4827, 0.4854, 0.9614], ["N", 0.297, 0.6995, 0.7532], ["N", 0.4939, 0.7911, 0.907], ["N", 0.6748, 0.6578, 0.6994], ["N", 0.4726, 0.5648, 0.7444], ["N", 0.5104, 0.4924, 0.8479], ["Al", 0.4987, 0.8346, 0.9469], ["N", 0.5215, 0.3644, 0.7108], ["N", 0.9888, 0.4941, 0.9612], ["N", 0.1797, 0.703, 0.6982], ["N", 0.0167, 0.4859, 0.8584], ["N", 0.6996, 0.3509, 0.6474], ["N", 0.9988, 0.9917, 0.9608], ["N", 0.8319, 0.662, 0.6472], ["N", 0.2917, 0.5202, 0.6998], ["Al", 0.8396, 0.9987, 0.8396], ["Si", 0.8411, 0.6682, 0.8932], ["Si", 0.6797, 0.1747, 0.8426], ["Al", 0.1479, 0.7881, 0.7829], ["Al", 0.4392, 0.8853, 0.7696], ["Si", 0.5017, 0.3269, 0.8634], ["N", 0.1589, 0.8353, 0.9607], ["N", 0.0024, 0.5232, 0.6476], ["Al", 0.5047, 0.3544, 0.9391], ["Si", 0.668, 0.1834, 0.6612], ["Si", 0.8179, 0.9921, 0.9473], ["N", 0.1733, 0.6674, 0.9065], ["Si", 0.0277, 0.7003, 0.715], ["Si", 0.3328, 0.6499, 0.893], ["Si", 0.1706, 0.8243, 0.8913], ["N", 0.8504, 0.3414, 0.7545], ["N", 0.6205, 0.2623, 0.8681], ["N", 0.207, 0.326, 0.8588], ["N", 0.829, 0.1594, 0.8501], ["Al", 0.6524, 0.6716, 0.6614], ["N", 0.5107, 0.9977, 0.8454], ["Al", 0.4367, 0.0799, 0.8144], ["N", 0.6612, 0.8188, 0.8556], ["N", 0.3351, 0.2878, 0.7564], ["Si", 0.392, 0.4026, 0.7238]]}, "structure_after_r2scan": {"lattice_angstrom": [[9.228, 5.328, 0.0], [-9.228, 5.328, 0.0], [0.0, 0.0, 45.04]], "sites_fractional": [["Si", 0.0016, 0.5071, 0.607], ["Si", 0.1694, 0.8396, 0.6078], ["Si", 0.0033, 0.0076, 0.6095], ["Si", 0.1692, 0.3377, 0.6074], ["Si", 0.3332, 0.6709, 0.6075], ["Si", 0.3334, 0.1686, 0.6102], ["Si", 0.494, 0.5033, 0.6092], ["Si", 0.6703, 0.8358, 0.6094], ["Si", 0.5016, 0.0058, 0.61], ["Si", 0.6693, 0.3373, 0.6088], ["Si", 0.8319, 0.6666, 0.6077], ["Si", 0.8306, 0.1672, 0.6077], ["C", 0.1669, 0.672, 0.5936], ["C", 0.3353, 0.0035, 0.5946], ["C", 0.1682, 0.171, 0.5944], ["C", 0.3313, 0.5034, 0.5933], ["C", 0.502, 0.8378, 0.5956], ["C", 0.501, 0.337, 0.5961], ["C", 0.6654, 0.6664, 0.5944], ["C", 0.8359, 0.0045, 0.5944], ["C", 0.6668, 0.1698, 0.5943], ["C", 0.8342, 0.5026, 0.5938], ["C", 0.9999, 0.8375, 0.5954], ["C", 0.9997, 0.3368, 0.5952], ["Si", 0.1667, 0.6678, 0.5521], ["Si", 0.334, 0.0005, 0.5529], ["Si", 0.1669, 0.1672, 0.5527], ["Si", 0.3332, 0.5003, 0.5521], ["Si", 0.5004, 0.8344, 0.5532], ["Si", 0.5002, 0.3339, 0.5534], ["Si", 0.666, 0.6661, 0.5528], ["Si", 0.8339, 0.0007, 0.5527], ["Si", 0.6661, 0.1667, 0.5526], ["Si", 0.833, 0.5002, 0.5521], ["Si", 0.9998, 0.8344, 0.5528], ["Si", 0.9998, 0.3336, 0.5525], ["C", 0.1667, 0.5, 0.5387], ["C", 0.3333, 0.8333, 0.5387], ["C", 0.1667, 1.0, 0.5387], ["C", 0.3333, 0.3333, 0.5387], ["C", 0.5, 0.6667, 0.5387], ["C", 0.5, 0.1667, 0.5387], ["C", 0.6667, 0.5, 0.5387], ["C", 0.8333, 0.8333, 0.5387], ["C", 0.6667, 1.0, 0.5387], ["C", 0.8333, 0.3333, 0.5387], ["C", 0.0, 0.6667, 0.5387], ["C", 0.0, 0.1667, 0.5387], ["Si", 0.1667, 0.5, 0.4966], ["Si", 0.3333, 0.8333, 0.4966], ["Si", 0.1667, 1.0, 0.4966], ["Si", 0.3333, 0.3333, 0.4966], ["Si", 0.5, 0.6667, 0.4966], ["Si", 0.5, 0.1667, 0.4966], ["Si", 0.6667, 0.5, 0.4966], ["Si", 0.8333, 0.8333, 0.4966], ["Si", 0.6667, 1.0, 0.4966], ["Si", 0.8333, 0.3333, 0.4966], ["Si", 0.0, 0.6667, 0.4966], ["Si", 0.0, 0.1667, 0.4966], ["C", 0.1667, 0.6667, 0.4826], ["C", 0.3333, 0.0, 0.4826], ["C", 0.1667, 0.1667, 0.4826], ["C", 0.3333, 0.5, 0.4826], ["C", 0.5, 0.8333, 0.4826], ["C", 0.5, 0.3333, 0.4826], ["C", 0.6667, 0.6667, 0.4826], ["C", 0.8333, 0.0, 0.4826], ["C", 0.6667, 0.1667, 0.4826], ["C", 0.8333, 0.5, 0.4826], ["C", 0.0, 0.8333, 0.4826], ["C", 0.0, 0.3333, 0.4826], ["Si", 0.1667, 0.6667, 0.4407], ["Si", 0.3333, 0.0, 0.4407], ["Si", 0.1667, 0.1667, 0.4407], ["Si", 0.3333, 0.5, 0.4407], ["Si", 0.5, 0.8333, 0.4407], ["Si", 0.5, 0.3333, 0.4407], ["Si", 0.6667, 0.6667, 0.4407], ["Si", 0.8333, 0.0, 0.4407], ["Si", 0.6667, 0.1667, 0.4407], ["Si", 0.8333, 0.5, 0.4407], ["Si", 0.0, 0.8333, 0.4407], ["Si", 0.0, 0.3333, 0.4407], ["C", 1.0, 0.5, 0.4269], ["C", 0.1667, 0.8333, 0.4269], ["C", 0.0, 0.0, 0.4269], ["C", 0.1667, 0.3333, 0.4269], ["C", 0.3333, 0.6667, 0.4269], ["C", 0.3333, 0.1667, 0.4269], ["C", 0.5, 0.5, 0.4269], ["C", 0.6667, 0.8333, 0.4269], ["C", 0.5, 1.0, 0.4269], ["C", 0.6667, 0.3333, 0.4269], ["C", 0.8333, 0.6667, 0.4269], ["C", 0.8333, 0.1667, 0.4269], ["Si", 1.0, 0.5, 0.3848], ["Si", 0.1667, 0.8333, 0.3848], ["Si", 0.0, 0.0, 0.3848], ["Si", 0.1667, 0.3333, 0.3848], ["Si", 0.3333, 0.6667, 0.3848], ["Si", 0.3333, 0.1667, 0.3848], ["Si", 0.5, 0.5, 0.3848], ["Si", 0.6667, 0.8333, 0.3848], ["Si", 0.5, 1.0, 0.3848], ["Si", 0.6667, 0.3333, 0.3848], ["Si", 0.8333, 0.6667, 0.3848], ["Si", 0.8333, 0.1667, 0.3848], ["C", 0.1667, 0.6667, 0.3708], ["C", 0.3333, 0.0, 0.3708], ["C", 0.1667, 0.1667, 0.3708], ["C", 0.3333, 0.5, 0.3708], ["C", 0.5, 0.8333, 0.3708], ["C", 0.5, 0.3333, 0.3708], ["C", 0.6667, 0.6667, 0.3708], ["C", 0.8333, 0.0, 0.3708], ["C", 0.6667, 0.1667, 0.3708], ["C", 0.8333, 0.5, 0.3708], ["C", 0.0, 0.8333, 0.3708], ["C", 0.0, 0.3333, 0.3708], ["H", 0.1667, 0.6667, 0.3471], ["H", 0.3333, 0.0, 0.3471], ["H", 0.1667, 0.1667, 0.3471], ["H", 0.3333, 0.5, 0.3471], ["H", 0.5, 0.8333, 0.3471], ["H", 0.5, 0.3333, 0.3471], ["H", 0.6667, 0.6667, 0.3471], ["H", 0.8333, 0.0, 0.3471], ["H", 0.6667, 0.1667, 0.3471], ["H", 0.8333, 0.5, 0.3471], ["H", 0.0, 0.8333, 0.3471], ["H", 0.0, 0.3333, 0.3471], ["Si", 0.9962, 0.4937, 0.001], ["Si", 0.1672, 0.8321, 0.0007], ["Si", 0.9974, 0.994, 0.002], ["Si", 0.1651, 0.3288, 0.0013], ["Si", 0.3337, 0.6631, 0.0012], ["Si", 0.3337, 0.164, 0.9997], ["Si", 0.4991, 0.4938, 0.9983], ["Si", 0.6654, 0.83, 0.0004], ["Si", 0.4981, 0.9952, 0.9981], ["Si", 0.6654, 0.3318, 0.9975], ["Si", 0.8328, 0.6627, 0.0], ["Si", 0.8321, 0.158, 0.9992], ["C", 0.1648, 0.6636, 0.0137], ["C", 0.333, 0.9982, 0.0137], ["C", 0.1657, 0.1622, 0.0141], ["C", 0.3327, 0.4961, 0.0143], ["C", 0.499, 0.8304, 0.0144], ["C", 0.4998, 0.3288, 0.0134], ["C", 0.6659, 0.6623, 0.0132], ["C", 0.8328, 0.9949, 0.015], ["C", 0.6664, 0.1641, 0.0119], ["C", 0.8313, 0.4959, 0.014], ["C", 0.9996, 0.8297, 0.0144], ["C", 0.9979, 0.3287, 0.0141], ["Si", 0.1663, 0.6663, 0.056], ["Si", 0.3337, 0.0, 0.0557], ["Si", 0.1667, 0.1659, 0.0562], ["Si", 0.3337, 0.4995, 0.0559], ["Si", 0.5, 0.833, 0.0559], ["Si", 0.5003, 0.3323, 0.0554], ["Si", 0.6662, 0.6655, 0.0554], ["Si", 0.8331, 0.9991, 0.0563], ["Si", 0.6664, 0.1664, 0.0548], ["Si", 0.8322, 0.4987, 0.0558], ["Si", 0.9997, 0.8327, 0.0563], ["Si", 0.9992, 0.3325, 0.056], ["C", 0.1667, 0.5, 0.0698], ["C", 0.3333, 0.8333, 0.0698], ["C", 0.1667, 1.0, 0.0698], ["C", 0.3333, 0.3333, 0.0698], ["C", 0.5, 0.6667, 0.0698], ["C", 0.5, 0.1667, 0.0698], ["C", 0.6667, 0.5, 0.0698], ["C", 0.8333, 0.8333, 0.0698], ["C", 0.6667, 1.0, 0.0698], ["C", 0.8333, 0.3333, 0.0698], ["C", 0.0, 0.6667, 0.0698], ["C", 0.0, 0.1667, 0.0698], ["Si", 0.1667, 0.5, 0.1118], ["Si", 0.3333, 0.8333, 0.1118], ["Si", 0.1667, 1.0, 0.1118], ["Si", 0.3333, 0.3333, 0.1118], ["Si", 0.5, 0.6667, 0.1118], ["Si", 0.5, 0.1667, 0.1118], ["Si", 0.6667, 0.5, 0.1118], ["Si", 0.8333, 0.8333, 0.1118], ["Si", 0.6667, 1.0, 0.1118], ["Si", 0.8333, 0.3333, 0.1118], ["Si", 0.0, 0.6667, 0.1118], ["Si", 0.0, 0.1667, 0.1118], ["C", 0.1667, 0.6667, 0.1258], ["C", 0.3333, 0.0, 0.1258], ["C", 0.1667, 0.1667, 0.1258], ["C", 0.3333, 0.5, 0.1258], ["C", 0.5, 0.8333, 0.1258], ["C", 0.5, 0.3333, 0.1258], ["C", 0.6667, 0.6667, 0.1258], ["C", 0.8333, 0.0, 0.1258], ["C", 0.6667, 0.1667, 0.1258], ["C", 0.8333, 0.5, 0.1258], ["C", 0.0, 0.8333, 0.1258], ["C", 0.0, 0.3333, 0.1258], ["Si", 0.1667, 0.6667, 0.1677], ["Si", 0.3333, 0.0, 0.1677], ["Si", 0.1667, 0.1667, 0.1677], ["Si", 0.3333, 0.5, 0.1677], ["Si", 0.5, 0.8333, 0.1677], ["Si", 0.5, 0.3333, 0.1677], ["Si", 0.6667, 0.6667, 0.1677], ["Si", 0.8333, 0.0, 0.1677], ["Si", 0.6667, 0.1667, 0.1677], ["Si", 0.8333, 0.5, 0.1677], ["Si", 0.0, 0.8333, 0.1677], ["Si", 0.0, 0.3333, 0.1677], ["C", 1.0, 0.5, 0.1816], ["C", 0.1667, 0.8333, 0.1816], ["C", 0.0, 0.0, 0.1816], ["C", 0.1667, 0.3333, 0.1816], ["C", 0.3333, 0.6667, 0.1816], ["C", 0.3333, 0.1667, 0.1816], ["C", 0.5, 0.5, 0.1816], ["C", 0.6667, 0.8333, 0.1816], ["C", 0.5, 1.0, 0.1816], ["C", 0.6667, 0.3333, 0.1816], ["C", 0.8333, 0.6667, 0.1816], ["C", 0.8333, 0.1667, 0.1816], ["Si", 1.0, 0.5, 0.2236], ["Si", 0.1667, 0.8333, 0.2236], ["Si", 0.0, 0.0, 0.2236], ["Si", 0.1667, 0.3333, 0.2236], ["Si", 0.3333, 0.6667, 0.2236], ["Si", 0.3333, 0.1667, 0.2236], ["Si", 0.5, 0.5, 0.2236], ["Si", 0.6667, 0.8333, 0.2236], ["Si", 0.5, 1.0, 0.2236], ["Si", 0.6667, 0.3333, 0.2236], ["Si", 0.8333, 0.6667, 0.2236], ["Si", 0.8333, 0.1667, 0.2236], ["C", 0.1667, 0.6667, 0.2376], ["C", 0.3333, 0.0, 0.2376], ["C", 0.1667, 0.1667, 0.2376], ["C", 0.3333, 0.5, 0.2376], ["C", 0.5, 0.8333, 0.2376], ["C", 0.5, 0.3333, 0.2376], ["C", 0.6667, 0.6667, 0.2376], ["C", 0.8333, 0.0, 0.2376], ["C", 0.6667, 0.1667, 0.2376], ["C", 0.8333, 0.5, 0.2376], ["C", 0.0, 0.8333, 0.2376], ["C", 0.0, 0.3333, 0.2376], ["H", 0.1667, 0.6667, 0.2614], ["H", 0.3333, 0.0, 0.2614], ["H", 0.1667, 0.1667, 0.2614], ["H", 0.3333, 0.5, 0.2614], ["H", 0.5, 0.8333, 0.2614], ["H", 0.5, 0.3333, 0.2614], ["H", 0.6667, 0.6667, 0.2614], ["H", 0.8333, 0.0, 0.2614], ["H", 0.6667, 0.1667, 0.2614], ["H", 0.8333, 0.5, 0.2614], ["H", 0.0, 0.8333, 0.2614], ["H", 0.0, 0.3333, 0.2614], ["Si", 0.6648, 0.6378, 0.8584], ["N", 0.162, 0.3166, 0.9621], ["N", 0.0174, 0.6587, 0.7516], ["Si", 0.1632, 0.1606, 0.9483], ["Si", 0.5139, 0.1824, 0.7175], ["N", 0.0101, 0.0143, 0.6492], ["N", 0.3158, 0.4513, 0.8022], ["Al", 0.8605, 0.681, 0.77], ["N", 0.6471, 0.1934, 0.8069], ["Si", 0.0095, 0.9881, 0.7859], ["N", 0.3058, 0.4823, 0.9082], ["Al", 0.9986, 0.2931, 0.8659], ["Al", 0.6691, 0.9871, 0.7177], ["N", 0.1443, 0.3768, 0.7551], ["N", 0.8376, 0.9951, 0.7035], ["N", 0.8276, 0.1686, 0.6477], ["Al", 0.4434, 0.0607, 0.873], ["N", 0.8197, 0.9532, 0.9103], ["N", 0.367, 0.1534, 0.8445], ["Al", 0.5034, 0.8074, 0.8351], ["N", 0.9895, 0.8204, 0.7027], ["Al", 0.6982, 0.8825, 0.7775], ["Al", 0.0005, 0.3395, 0.6608], ["Si", 0.6906, 0.1832, 0.7704], ["N", 0.6943, 0.8375, 0.646], ["N", 0.5527, 0.1905, 0.7536], ["Al", 0.1862, 0.1416, 0.8386], ["N", 0.4773, 0.5235, 0.6467], ["Al", 0.5438, 0.3439, 0.7675], ["Si", 0.3437, 0.4695, 0.8387], ["N", 0.7558, 0.7936, 0.748], ["N", 0.7077, 0.5095, 0.7625], ["Si", 0.0022, 0.8223, 0.9472], ["N", 0.674, 0.3612, 0.9588], ["N", 0.0101, 0.8196, 0.9081], ["N", 0.5112, 0.0356, 0.6483], ["Al", 0.335, 0.4955, 0.9477], ["Si", 0.2221, 0.3032, 0.7795], ["Al", 0.9977, 0.8386, 0.6626], ["Si", 0.8474, 0.3307, 0.7172], ["Al", 0.9904, 0.3134, 0.9444], ["N", 0.8615, 0.6665, 0.9615], ["N", 0.9892, 0.3301, 0.7006], ["N", 0.6705, 0.8488, 0.9629], ["Si", 0.6, 0.696, 0.7238], ["Al", 0.3415, 0.0187, 0.6666], ["N", 0.2222, 0.2522, 0.7059], ["Al", 0.0, 0.9928, 0.8942], ["Al", 0.2255, 0.0981, 0.7317], ["N", 0.1428, 0.7735, 0.8542], ["Al", 0.1666, 0.659, 0.9479], ["N", 0.3045, 0.6536, 0.6455], ["N", 0.3181, 0.1556, 0.6472], ["N", 0.3329, 0.63, 0.8525], ["N", 0.3201, 0.1572, 0.9598], ["Si", 0.2767, 0.3198, 0.8945], ["Al", 0.9965, 0.806, 0.8375], ["Si", 0.8381, 0.5039, 0.6621], ["Al", 0.0406, 0.4844, 0.7682], ["N", 0.8722, 0.529, 0.9098], ["N", 0.8539, 0.1468, 0.9618], ["N", 0.4777, 0.9773, 0.9607], ["N", 0.6853, 0.6562, 0.8986], ["Si", 0.9022, 0.9037, 0.724], ["N", 0.5152, 0.7715, 0.7952], ["Si", 0.1377, 0.6177, 0.8383], ["N", 0.4367, 0.3134, 0.8998], ["Al", 0.7004, 0.5107, 0.7208], ["N", 0.6755, 0.1787, 0.7005], ["N", 0.0042, 0.8216, 0.7966], ["Si", 0.1725, 0.6798, 0.6607], ["Si", 0.6638, 0.8075, 0.8955], ["N", 0.1421, 0.1618, 0.9118], ["Al", 0.8344, 0.9982, 0.6638], ["N", 0.8336, 0.6557, 0.8549], ["N", 0.1396, 0.1505, 0.8005], ["Si", 0.8367, 0.5003, 0.947], ["Si", 0.0004, 0.49, 0.8945], ["Al", 0.3386, 0.9993, 0.9429], ["N", 0.3285, 0.931, 0.7881], ["N", 0.9835, 0.334, 0.9061], ["N", 0.1716, 0.3464, 0.6471], ["N", 0.0433, 0.0011, 0.7481], ["N", 0.5202, 0.797, 0.71], ["N", 0.1101, 0.6003, 0.8022], ["Al", 0.3851, 0.5992, 0.7739], ["Si", 0.1452, 0.3598, 0.7173], ["N", 0.8596, 0.5016, 0.7009], ["Si", 0.3247, 0.5153, 0.6614], ["N", 0.6461, 0.0074, 0.758], ["N", 0.3451, 0.0497, 0.7071], ["N", 0.3286, 0.6577, 0.9623], ["N", 0.1689, 0.833, 0.6475], ["Al", 0.1884, 0.1897, 0.6653], ["N", 0.8512, 0.9612, 0.8003], ["N", 0.3176, 0.9642, 0.9033], ["Si", 0.3313, 0.6882, 0.7156], ["N", 0.0135, 0.9826, 0.8543], ["N", 0.4827, 0.4789, 0.9612], ["N", 0.3045, 0.6942, 0.7522], ["N", 0.4966, 0.7803, 0.9068], ["N", 0.6787, 0.6422, 0.6991], ["N", 0.4667, 0.5466, 0.7418], ["N", 0.5128, 0.4782, 0.8484], ["Al", 0.5006, 0.829, 0.9463], ["N", 0.5292, 0.3483, 0.7106], ["N", 0.9914, 0.4888, 0.9612], ["N", 0.1826, 0.7013, 0.6979], ["N", 0.0215, 0.474, 0.8582], ["N", 0.7033, 0.3433, 0.6474], ["N", 0.9999, 0.9855, 0.9606], ["N", 0.834, 0.6547, 0.6472], ["N", 0.2815, 0.5187, 0.6978], ["Al", 0.8432, 0.9855, 0.8391], ["Si", 0.8452, 0.6589, 0.893], ["Si", 0.683, 0.1598, 0.843], ["Al", 0.1508, 0.7735, 0.7825], ["Al", 0.4422, 0.871, 0.7704], ["Si", 0.5034, 0.3116, 0.8638], ["N", 0.1608, 0.8302, 0.9604], ["N", 0.0045, 0.5176, 0.6477], ["Al", 0.5073, 0.349, 0.939], ["Si", 0.6704, 0.1748, 0.6612], ["Si", 0.8203, 0.9859, 0.9469], ["N", 0.1766, 0.6572, 0.9061], ["Si", 0.0302, 0.6908, 0.7152], ["Si", 0.3364, 0.6391, 0.8923], ["Si", 0.1733, 0.8133, 0.8908], ["N", 0.8531, 0.3229, 0.7546], ["N", 0.6219, 0.2469, 0.8683], ["N", 0.2087, 0.3136, 0.8586], ["N", 0.8333, 0.1456, 0.8504], ["Al", 0.6555, 0.6647, 0.6617], ["N", 0.5142, 0.9822, 0.8457], ["Al", 0.4398, 0.064, 0.8146], ["N", 0.6642, 0.8051, 0.8555], ["N", 0.3418, 0.2704, 0.7574], ["Si", 0.3994, 0.3798, 0.725]]}, "definitions": "The barrier for holes is the channel's valence edge less the insulator's, and that for electrons is the insulator's conduction edge less the channel's. By our own rule, the glass's valence edge passes over one filled level for every 20 anions, which in oxides usually puts it 0.2 to 0.7 eV under the highest, and with nitrogen can put it further. Its conduction edge passes over up to as many empty levels that are spread over fewer than ten atoms.", "run_times": ["r²SCAN and HSE06 on the channel's crystal (8 atoms): 8 s on 16 vCPUs (Intel Xeon).", "melt, quench and vibrations of the glass with PET-MAD, 6 runs (130 atoms): 1,259 to 3,785 s each on 4 vCPUs (AMD EPYC, Intel Xeon).", "r²SCAN relaxation of the glass in the DFT code, 5 runs (130 atoms): 117 to 394 s each on 16 vCPUs (AMD EPYC, Intel Xeon).", "levels of the glass in the DFT code, once with HSE06 and twice with dielectric-dependent PBE0, 5 runs (130 atoms): 137 to 277 s each on 16 vCPUs (AMD EPYC, Intel Xeon).", "r²SCAN relaxation of the glass in the DFT code, with no result: 255 s on 16 vCPUs (Intel Xeon).", "melt and quench of the insulator on the channel with PET-MAD, 10 runs (306 atoms): 851 to 1,942 s each on 16 vCPUs (AMD EPYC, Intel Xeon).", "r²SCAN relaxation of the stack in the DFT code, 10 runs (402 atoms): 151 to 547 s each on 16 vCPUs (AMD EPYC, Intel Xeon)."]}